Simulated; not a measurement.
{"formula": "Zr2PdPtGa2", "space_group": "P-6m2", "property": "Bader charges", "method": {"name": "r²SCAN, with Bader's analysis of the density", "program": "our DFT code", "known_error": "In our tests on over 100 crystals, our DFT code's and VASP's mean charges of an element differed by 0.01 e in the median, and by about 0.3 e at most, in perchlorates, where our DFT code's match a calculation with all the electrons."}, "notes": ["Sites are numbered by element in the order of the structure's list, and are given only where an element's atoms differ by 0.05 e or more.", "A Bader charge is not an oxidation state: in a salt it's usually smaller, and in an alloy it also counts how the atoms share the space.", "Our own script averages the atoms' charges, and gives any maximum of the density on a bond between two like atoms of a non-metal or metalloid to those atoms.", "Electrons between the atoms, as in an electride, count as an atom's unless the density has a maximum there.", "The values leave out spin–orbit coupling."], "caution": "The crystal's structure or ground state is in some doubt; see the notes after the results.", "values": {"mean_charges_e": {"Zr": 1.5, "Pd": -1.18, "Pt": -1.66, "Ga": -0.08}, "charges_of_unlike_sites_e": {"Ga1": 0.01, "Ga2": -0.18}, "mean_basin_volumes_Å3": {"Zr": 14.1, "Pd": 20.7, "Pt": 23.4, "Ga": 15.3}}, "structure": {"cell": {"a": 4.466, "c": 5.957}, "sites": [["Zr", "2g", 0, 0, 0.2526], ["Pd", "1c", "1/3", "2/3", 0], ["Pt", "1f", "2/3", "1/3", 0.5], ["Ga", "1d", "1/3", "2/3", 0.5], ["Ga", "1e", "2/3", "1/3", 0]], "relaxed_in": "r²SCAN", "starting_structure": "a calculated one from the Open Quantum Materials Database"}, "ground_state": {"method": "r²SCAN", "program": "our DFT code", "energy_above_hull_meV_per_atom": 65, "magnetic_order": "antiferromagnetic"}, "notes_on_the_results": {"notes": ["The remaining notes are on the crystal's structure and ground state.", "DFT often gives a metal weak moments that the real one lacks, so this one's may not be real.", "Against the structure on which the magnetic orders were first compared, the lowest one's relaxation strains the crystal by up to 2.5%."]}, "run_times": {"this_property": ["Our DFT code, r²SCAN single point with Bader charges (12 atoms, 576 k-points, spin-polarised): 1.9 min on 16 vCPUs (Intel Xeon)."]}}